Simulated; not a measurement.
{"formula": "CaInBi", "space_group": "Pnma", "property": "Bader charges", "method": {"name": "r²SCAN+rVV10, with Bader's analysis of the density", "program": "our DFT code", "known_error": "In our tests on over 100 crystals, our DFT code's and VASP's mean charges of an element differed by 0.01 e in the median, and by about 0.3 e at most, in perchlorates, where our DFT code's match a calculation with all the electrons."}, "notes": ["A Bader charge is not an oxidation state: in a salt it's usually smaller, and in an alloy it also counts how the atoms share the space.", "Our own script averages the atoms' charges, and gives any maximum of the density on a bond between two like atoms of a non-metal or metalloid to those atoms.", "Electrons between the atoms, as in an electride, count as an atom's unless the density has a maximum there.", "The values leave out spin–orbit coupling."], "structure": {"cell": {"a": 8.963, "b": 4.462, "c": 9.239}, "sites": [["Ca", "4c", 0.0803, 0.25, 0.1836], ["In", "4c", 0.1039, 0.25, 0.5373], ["Bi", "4c", 0.196, 0.25, 0.8449]], "relaxed_in": "r²SCAN+rVV10", "starting_structure": "a calculated one from the Alexandria database"}, "values": {"mean_charges_e": {"Ca": 1.39, "In": -0.06, "Bi": -1.33}, "mean_basin_volumes_Å3": {"Ca": 16.2, "In": 29.2, "Bi": 46.9}}, "ground_state": {"method": "r²SCAN+rVV10", "program": "our DFT code", "energy_above_hull_meV_per_atom": 66, "magnetic_order": "none"}, "notes_on_the_results": {"notes": ["The remaining notes are on the crystal's structure and ground state.", "The crystal lies 66 meV per atom above another structure of this formula, one built by analogy with a form of CaInSb, in space group Cmcm."]}, "run_times": {"this_property": ["Our DFT code, r²SCAN+rVV10 single point with Bader charges (12 atoms, 270 k-points): 33 s on 16 vCPUs (Intel Xeon)."]}}